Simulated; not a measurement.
{"series": "RhCl(PF3)2* → Rh(PF3)2* + Cl* on Rh(111)", "what_changes": "the layer that covers the face", "about": "These values are gathered from the members' own records, and the series may have further members that aren't given here. A pair of members is compared in the methods that have both. The methods disagree on it if two put it in opposite orders, each by more than any stated margin, and it's otherwise too close to tell if one is within that margin. Signs are counted likewise. A percentage is null where the mean size is within the margin. Agreement between methods doesn't show that they're right.", "quantities": [{"quantity": "the top above the free molecule, in eV", "methods_and_checks": ["Plane-wave PAW DFT. rev-vdW-DF2 made the structures and vibrations, from starts that learned potentials proposed, and r²SCAN+rVV10, optB88-vdW and RPBE are single points on those structures. optB88-vdW is close kin to rev-vdW-DF2, so their agreement shows little. RPBE has no dispersion, so it binds large fragments too weakly, to the slab and to each other. A star marks what is adsorbed. Energies are electronic, with no zero-point energy unless they say so. PET-MAD ran with D3 dispersion. A covered cell keeps its whole layer, and no barrier to getting through that is counted. Against 15 barriers of small molecules on Ru, Rh, Ir and NiAl, derived from measurements (three are those of functionals that match molecular beams, one of them RPBE), the mean absolute error was 0.41 eV (46% of the mean size) in rev-vdW-DF2, 0.50 (55%) in r²SCAN+rVV10, 0.35 (39%) in optB88-vdW and 0.16 (18%) in RPBE. On average rev-vdW-DF2 put the 7 from the gas 0.56 eV (77%) too low, the 5 splittings on the surface 0.29 eV (31%) too low and the 3 recombinations 0.28 eV (22%) too high. In rev-vdW-DF2, 29 differences between them of over 0.2 eV (0.87 on average) were 58% off, and 86% had the right sign. So rev-vdW-DF2 missed our pass mark (0.2 eV and 25%, with differences under 50% off and 85% right in sign). RPBE met it. Trends between faces are barely tested. No measured case had a halogen, a precursor or a large ligand, or was on Mo or a silicide. That check is of clean faces. Among spectators only two values were checked, water's binding among O on Ru and CO's barrier to burning among O on Rh (with 0.44 of a layer, against the measured 0.5), and the mean absolute error was 0.18 eV (20% of the mean size) in rev-vdW-DF2, 0.33 (37%) in r²SCAN+rVV10, 0.18 (21%) in optB88-vdW and 0.27 (30%) in RPBE. These are too few for a pass."], "members": [{"member": "none", "rev-vdW-DF2": -3.25, "r²SCAN+rVV10": -3.66, "optB88-vdW": -3.34, "RPBE": -1.61}, {"member": "Cl*, 4 in the cell, or 2.5 a nm²", "note": "Its own record lists doubts.", "rev-vdW-DF2": -3.21, "r²SCAN+rVV10": -3.61, "optB88-vdW": -3.31, "RPBE": -1.43}, {"member": "NH*, 6 in the cell, or 3.8 a nm²", "note": "Its own record lists doubts.", "rev-vdW-DF2": -2.9, "r²SCAN+rVV10": -3.25, "optB88-vdW": -3.02, "RPBE": -1.17}, {"member": "C2H5*, 8 in the cell, or 5.1 a nm²", "note": "In DFT a rough band between a minimum of the reactants and one of the products showed no saddle above both, so the top is the highest minimum on it. Its own record lists doubts.", "rev-vdW-DF2": -1.54, "r²SCAN+rVV10": -1.96, "optB88-vdW": -1.64, "RPBE": 1.37}, {"member": "H*, 8 in the cell, or 5.1 a nm²", "note": "Its own record lists doubts.", "rev-vdW-DF2": -3.14, "r²SCAN+rVV10": -3.55, "optB88-vdW": -3.22, "RPBE": -1.44}, {"member": "O*, 8 in the cell, or 5.1 a nm²", "note": "Its own record lists doubts.", "rev-vdW-DF2": -2.23, "r²SCAN+rVV10": -2.63, "optB88-vdW": -2.33, "RPBE": -0.45}, {"member": "NH*, 9 in the cell, or 5.7 a nm²", "note": "Its own record lists doubts.", "rev-vdW-DF2": -2.69, "r²SCAN+rVV10": -3.05, "optB88-vdW": -2.82, "RPBE": -0.83}, {"member": "CH3*, 10 in the cell, or 6.4 a nm²", "note": "Its own record lists doubts.", "rev-vdW-DF2": -2.49, "r²SCAN+rVV10": -2.77, "optB88-vdW": -2.79, "RPBE": -0.26}, {"member": "Cl*, 10 in the cell, or 6.4 a nm²", "note": "Its own record lists doubts.", "rev-vdW-DF2": -1.47, "r²SCAN+rVV10": -1.67, "optB88-vdW": -1.7, "RPBE": 0.58}, {"member": "CO*, 12 in the cell, or 7.6 a nm²", "note": "Its own record lists doubts.", "rev-vdW-DF2": -2.35, "r²SCAN+rVV10": -2.96, "optB88-vdW": -2.56, "RPBE": 0.29}, {"member": "O*, 16 in the cell, or 10.2 a nm²", "note": "Its own record lists doubts.", "rev-vdW-DF2": -1.5, "r²SCAN+rVV10": -2.12, "optB88-vdW": -1.59, "RPBE": 0.58}, {"member": "Si*, 16 in the cell, or 10.2 a nm²", "note": "On the lowest proposed path DFT found no saddle, and its start relaxed straight to the products. Its own record lists doubts.", "rev-vdW-DF2": -3.61, "r²SCAN+rVV10": -4.1, "optB88-vdW": -3.63, "RPBE": -2.43}, {"member": "Al*, 18 in the cell, or 11.4 a nm²", "note": "Its own record lists doubts. ", "rev-vdW-DF2": -4.43, "r²SCAN+rVV10": -4.74, "optB88-vdW": -4.53, "RPBE": -3.28}, {"member": "H*, 20 in the cell, or 12.7 a nm²", "note": "Its own record lists doubts.", "rev-vdW-DF2": -2.66, "r²SCAN+rVV10": -3.03, "optB88-vdW": -2.74, "RPBE": -0.9}, {"member": "Zn*, 25 in the cell, or 15.9 a nm²", "note": "Its own record lists doubts.", "rev-vdW-DF2": -2.5, "r²SCAN+rVV10": -2.85, "optB88-vdW": -2.66, "RPBE": -1.09}, {"member": "B*, 37 in the cell, or 23.5 a nm²", "note": "On the lowest proposed path DFT found no saddle, and its products relaxed straight back to the reactants. The path may rise further, so the barrier is a lower bound for it. Its own record lists doubts. ", "rev-vdW-DF2": -4.0, "r²SCAN+rVV10": -4.12, "optB88-vdW": -4.0, "RPBE": -2.37}], "agreement": {"margin": 0.05, "all methods but RPBE": {"on_each_member's_sign": {"agree": 16, "disagree": 0}, "on_each_pair's_order": {"agree": 109, "disagree": 5, "too_close_to_tell": 6}}, "all methods": {"on_each_member's_sign": {"agree": 12, "disagree": 4}, "on_each_pair's_order": {"agree": 104, "disagree": 11, "too_close_to_tell": 5}}, "r²SCAN+rVV10 against rev-vdW-DF2": {"on_each_member's_sign": {"agree": 16, "disagree": 0}, "on_each_pair's_order": {"agree": 112, "disagree": 2, "too_close_to_tell": 6}, "mean_difference": -0.381, "mean_absolute_difference_as_percent_of_the_mean_size": 13.9, "mean_absolute_difference_in_changes_between_members_as_percent_of_their_mean_size": 14.2}, "optB88-vdW against rev-vdW-DF2": {"on_each_member's_sign": {"agree": 16, "disagree": 0}, "on_each_pair's_order": {"agree": 112, "disagree": 1, "too_close_to_tell": 7}, "mean_difference": -0.119, "mean_absolute_difference_as_percent_of_the_mean_size": 4.3, "mean_absolute_difference_in_changes_between_members_as_percent_of_their_mean_size": 8.2}, "RPBE against rev-vdW-DF2": {"on_each_member's_sign": {"agree": 12, "disagree": 4}, "on_each_pair's_order": {"agree": 108, "disagree": 6, "too_close_to_tell": 6}, "mean_difference": 1.85, "mean_absolute_difference_as_percent_of_the_mean_size": 67.2, "mean_absolute_difference_in_changes_between_members_as_percent_of_their_mean_size": 52.2}}}]}